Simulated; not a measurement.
{"formula": "ZnGeAs2", "space_group": "I-42d", "property": "point defect", "of": {"defect": "Li on Zn's site"}, "method": {"name": "DD-RSH-CAM supercell at one k-point, with the atoms held where r²SCAN left them after a search in PBEsol, and corrected for its size", "program": "VASP 6.6.1, with our DFT code for the band gap and the permittivities, and pydefect 0.10.1 for the correction", "known_error": "Four deep acceptors' levels were 0.4 to 1.2 eV deeper than measured."}, "notes": ["Charges from +1 to −1 were calculated, in a supercell of 48 atoms whose images lie 10.6 Å apart. There, at one k-point, VASP relaxed six defect structures with PBEsol, and then, with r²SCAN, the best at each charge that the defect held. A relaxation stops, often at its first step in the second functional, once it is predicted to gain under 4 meV more in the first or 8 meV in the second, and that gain is counted. One that runs out of steps may have up to 50 meV left. The size correction (after Kumagai and Oba) uses a static permittivity of 15.0 to 15.5 by axis.", "Only the nearest neighbours are listed, so longer bonds may be left out.", "A shallow level's depth isn't the hybrid's own, since the model takes its mass and permittivity from the study in r²SCAN."], "caution": "Some of these results are doubtful; see the notes after them.", "values": {"host_band_gap_eV": 1.17, "stable_charges": [0, -1], "transition_levels": [{"charges": "0/-1", "above_valence_band_eV": 0.01, "below_conduction_band_eV": 1.16, "kind": "shallow acceptor"}]}, "structure": {"cell": {"a": 5.672, "c": 11.203}, "sites": [["Zn", "4a", 0, 0, 0], ["Ge", "4b", 0, 0, 0.5], ["As", "8d", 0.2509, 0.25, 0.125]], "relaxed_in": "r²SCAN", "starting_structure": "a measured one from the Crystallography Open Database"}, "ground_state": {"method": "r²SCAN", "program": "our DFT code", "energy_above_hull_meV_per_atom": 0, "magnetic_order": "none"}, "notes_on_the_results": {"notes": ["VASP then ran DD-RSH-CAM on two of the defect's structures and on the perfect cell, with the atoms held. Those are the states that were stable in r²SCAN or might become so, and the hybrid hasn't tested any other charge. The valence-band top is the perfect cell's highest level, moved by r²SCAN's step from its k-point to the true top, and the gap of 1.2 eV is DD-RSH-CAM's by our DFT code. DD-RSH-CAM's share of exact exchange falls from 100% at short range to 7% at long range, which is the inverse of the crystal's electronic permittivity, and is half way between at 0.4 Å.", "As the Fermi level rises through the gap, the defect's charge goes from 0 to −1. (0/−1) is shallow: no deeper state of its hole was found, and a hydrogen-like model with a calculated band mass of 0.23 free-electron masses binds it by roughly 0.014 eV. No positive state was found to be stable in the gap.", "Counting from the valence-band top, the study from r²SCAN's energies, in HSE06's gap of 1.0 eV, has (0/−1) shallow, about 0.014 eV from its own band's edge by a hydrogen-like model.", "At a charge of −1, it has 4 As at 2.43 Å, where Zn had 4 As at 2.45 Å.", "In DD-RSH-CAM some of the charge is in a band at a charge of 0, so that state is left out.", "These further numbers aren't settled. A state at a charge of 0 isn't counted, since some of the charge is in a band. If it is counted, then by DD-RSH-CAM's own states, at 0 and −1, (0/−1) lies 0.03 eV above the valence-band top. The energy of so spread a hole depends on the cell. At its one k-point, the perfect crystal's highest filled level lies 0.27 eV below the valence-band top, and the hole gains up to 0.14 eV by exchange with itself.", "The remaining notes are on the crystal's structure and ground state.", "Only estimates put some other structures of this formula higher, so one may still be lower. They rest partly on a stored DFT result in our DFT code's r²SCAN+rVV10, shifted by a fit to the scale of our DFT code's r²SCAN, and partly on a structure that a learned potential relaxed, and DFT didn't.", "At its size, the gap in r²SCAN is typically 20 to 40% too narrow, by our tests, and can be under half the real one."]}, "run_times": {"this_property": ["Our DFT code, r²SCAN DFPT permittivity and Born charges with their ground state (8 atoms, 200 k-points, 4,320-point k-mesh for the field's response in a reduced basis): 23 min on 32 vCPUs (Intel Xeon).", "Our DFT code, RPA@r²SCAN dielectric matrix at one q-point with its ground state (8 atoms, 4 k-points, 752 empty bands, 150 eV screening cutoff): 27 s on 16 vCPUs (Intel Xeon).", "Our DFT code, DD-RSH-CAM single point (8 atoms, 75 k-points): 22 s on 16 vCPUs (AMD EPYC).", "Our DFT code, DD-RSH-CAM's screened stand-in single point with band energies (8 atoms, 75 k-points, bands at 2 k-points): 39 s on 16 vCPUs (AMD EPYC).", "Our DFT code, r²SCAN single point (8 atoms, 75 k-points): 9 s on 4 vCPUs (AMD EPYC).", "Our DFT code, HSE06 single point with band energies (8 atoms, 75 k-points, bands at 2 k-points): 41 s on 16 vCPUs (AMD EPYC).", "Our DFT code, r²SCAN single point with band energies (8 atoms, 5×5×5 k-mesh, bands at 4 k-points): 22 s on 4 vCPUs (AMD EPYC).", "Our DFT code, r²SCAN DFPT Γ-point phonons, permittivity and Born charges with their ground state (8 atoms, 200 k-points, 4,320-point k-mesh for the field's response in a reduced basis): 29 min on 32 vCPUs (Intel Xeon).", "pydefect, finite-size charge corrections, 6 runs: 2 to 3 s each on 4 vCPUs (AMD EPYC), summing to 13 s.", "Its runs, timed or not, include those on the perfect crystal, and the semilocal search for the defect's structures."]}}